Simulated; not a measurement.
{"formula": "Sr2NiAuN", "space_group": "P4/mmm", "property": "optical response and colour of a metal", "method": {"name": "r²SCAN", "program": "dft", "known_error": "In our tests on 21 metals, its reflectance near 633 nm missed the measured one by 4 percentage points in the median, but by 19 to 28 in copper, TiN and AuAl₂, and in an earlier test by 38 in VN."}, "notes": ["The spectrum is that of independent particles, without local fields or spin–orbit coupling. The free electrons' damping isn't calculated, but taken as 0.1 eV. The transitions between bands are smeared by 0.1 eV, and their lifetimes, which would smooth peaks and dips, are left out.", "A reflectance is a flat surface's at normal incidence, and the colour is that of its mirror reflection in daylight. They and ε are means over polarisations. The film is free-standing and has that mean ε, and the sunlight is AM1.5G. The sphere is far smaller than the wavelength, and a value for a range is a mean over photon energy. The dip is the lowest clear local minimum from 390 to 750 nm, and its place is only rough.", "r²SCAN puts the filled d bands of Au too high, so any transitions from them begin too low, in a true metal by some tenths of an eV.", "The lowest plasmon is taken as the first energy at which ε₁ rises through zero with an ε₂ under 2, or under 5 if that zero is sharp. The strongest peak of energy loss can lie far higher."], "caution": "The crystal's structure or ground state is in some doubt; see the notes after the results.", "values": {"unscreened_plasma_energy_of_free_electrons_eV": 3.56, "least_unscreened_plasma_energy_over_polarisations_eV": 2.84, "polarisation_of_plasmon_and_onset": "along c", "lowest_plasmon_eV": 2.96, "interband_onset_eV": null, "width_of_clear_window_above_plasmon_eV": 0.0, "reflectance_percent": {"450 nm": 45, "550 nm": 47, "633 nm": 47, "650 nm": 47}, "permittivity_at_633_nm": {"ε1": 0.03, "ε2": 8.9}, "dip_in_reflectance": {"wavelength_nm": 410, "reflectance_percent": 30}, "interband_ε2": {"0.5 eV": 31, "0.75 eV": 22, "1 eV": 12, "1.25 eV": 9.0, "1.5 eV": 7.1, "2 eV": 8.6, "3 eV": 6.1, "5 eV": 4.8}, "colour_CIELAB": {"L*": 74, "a*": -3, "b*": 4, "C*": 5}, "sunlight_absorbed_by_an_opaque_piece_percent": 50, "daylight_through_a_10_nm_film_percent": 46, "width_of_hyperbolic_range_eV": 0.0, "absorption_of_a_small_sphere_in_water_um2_per_um3": {"400 to 700 nm": 30, "700 to 1350 nm": 8.5}, "mean_interband_ε2_from_800_to_2500_nm": 15}, "structure": {"cell": {"a": 5.386, "c": 3.577}, "sites": [["Sr", "2e", 0, 0.5, 0.5], ["Ni", "1a", 0, 0, 0], ["Au", "1c", 0.5, 0.5, 0], ["N", "1b", 0, 0, 0.5]], "relaxed_in": "r²SCAN", "starting_structure": "a calculated one from the Alexandria database"}, "ground_state": {"method": "r²SCAN", "program": "dft", "energy_above_hull_meV_per_atom": 35, "magnetic_order": "none", "kind_of_order_is_decided_in_this_method": false}, "notes_on_the_results": {"notes": ["The free electrons' plasma energy is 3.56 eV (2.8 across c and 4.7 along c). The plasmon is given for light polarised along c, where the crystal conducts best. With the transitions between bands, the lowest plasmon lies at 2.96 eV, where that polarisation's ε₁ rises through zero and ε₂, with the free electrons' part, is 2.3. With such a loss a zero counts only if its width is under a fifth of its energy, and this one's width is 0.41 eV. By axis, the lowest plasmons are: none under 8 eV (a zero at 1.11 eV is too damped) across c and 2.96 eV along c.", "Up to 8 eV, the mean ε₂ of the transitions between bands has a local peak of 5.0 at 5.6 eV. For light polarised along c, the ε₂ of the transitions between bands is already over 1 at 0.3 eV, the lowest energy that is looked at, so no onset is given. It is over 1 at the plasmon, so no clear window, in which it would stay under 1, opens there.", "At 633 nm, by axis, ε is 4.4 + 9.7i across c and −8.7 + 7.4i along c. Depending on the polarisation, it reflects 36% across c and 68% along c, a contrast of 32 points.", "Between 0.5 and 5 eV, a small sphere of it in water absorbs with its most prominent peak at 2.72 eV, where its cross-section for each volume is 60 μm² per μm³ and ε is −3.1 + 2.2i for the polarisation that absorbs most. The sphere's plasmon needs ε₁ near −3.5 and a small ε₂.", "From 1.12 eV to 2.96 eV, ε₁ is negative for one polarisation and positive for another, and that is the widest of several such stretches. But to count as hyperbolic it has to be larger in size than ε₂ in both, and no such range is 0.05 eV wide. Within that stretch it comes nearest at 1.56 eV, where ε is 5.9 + 7.6i across c and −14 + 8.1i along c.", "The remaining notes are on the crystal's structure and ground state.", "The magnetic order is undecided, since the lowest states are too close to rank with confidence."]}, "run_times": {"this_property": ["r²SCAN single point with independent-particle optics (5 atoms, 588 k-points, 294-point k-mesh for the optics, 79 bands, k·p interpolation between the k-points): 44 s on 4 vCPUs (AMD EPYC)."]}}